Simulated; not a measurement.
{"formula": "YFe", "space_group": "Pnma", "property": "Bader charges", "method": {"name": "r²SCAN, with Bader's analysis of the density", "program": "our DFT code", "known_error": "In our tests on over 100 crystals, our DFT code's and VASP's mean charges of an element differed by 0.01 e in the median, and by about 0.3 e at most, in perchlorates, where our DFT code's match a calculation with all the electrons."}, "notes": ["A Bader charge is not an oxidation state: in a salt it's usually smaller, and in an alloy it also counts how the atoms share the space.", "Our own script averages the atoms' charges, and gives any maximum of the density on a bond between two like atoms of a non-metal or metalloid to those atoms.", "Electrons between the atoms, as in an electride, count as an atom's unless the density has a maximum there.", "The remaining notes are on the crystal's structure and ground state.", "r²SCAN puts the magnetic metals Cr, Fe and Co too low in energy beside many of their compounds, so one that has been made can seem unstable, most of all where that element is among its competing phases.", "r²SCAN can give a metal moments that are too large, or that the real one lacks, and can choose the wrong order."], "caution": "The crystal's structure or ground state is in some doubt; see the notes after the results.", "values": {"mean_charges_e": {"Y": 1.41, "Fe": -1.41}, "mean_basin_volumes_Å3": {"Y": 18.3, "Fe": 25.9}}, "structure": {"cell": {"a": 7.75, "b": 3.888, "c": 5.865}, "sites": [["Y", "4c", 0.1794, 0.25, 0.1223], ["Fe", "4c", 0.0268, 0.25, 0.6102]], "relaxed_in": "r²SCAN", "starting_structure": "a calculated one from the Open Quantum Materials Database"}, "ground_state": {"method": "r²SCAN", "program": "our DFT code", "energy_above_hull_meV_per_atom": 124, "magnetic_order": "antiferromagnetic"}, "notes_on_the_results": {"notes": ["The remaining notes are on the crystal's structure and ground state.", "In its magnetic order, a distortion shifts atoms by up to 0.09 Å, which is averaged out in the structure that is given."]}, "run_times": {"this_property": ["Our DFT code, r²SCAN single point with Bader charges (16 atoms, 325 k-points, spin-polarised): 88 s on 16 vCPUs (Intel Xeon)."]}}